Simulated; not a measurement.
{"formula": "SrCoN", "space_group": "P4_2/mmc", "property": "Bader charges", "method": {"name": "r²SCAN, with Bader's analysis of the density", "program": "our DFT code", "known_error": "In our tests on over 100 crystals, our DFT code's and VASP's mean charges of an element differed by 0.01 e in the median, and by about 0.3 e at most, in perchlorates, where our DFT code's match a calculation with all the electrons."}, "notes": ["A Bader charge is not an oxidation state: in a salt it's usually smaller, and in an alloy it also counts how the atoms share the space.", "Our own script averages the atoms' charges, and gives any maximum of the density on a bond between two like atoms of a non-metal or metalloid to those atoms.", "Electrons between the atoms, as in an electride, count as an atom's unless the density has a maximum there.", "The remaining notes are on the crystal's structure and ground state.", "r²SCAN can give a metal moments that are too large, or that the real one lacks, and can choose the wrong order."], "caution": "The crystal's structure or ground state is in some doubt; see the notes after the results.", "values": {"mean_charges_e": {"Sr": 1.4, "Co": 0.17, "N": -1.57}, "mean_basin_volumes_Å3": {"Sr": 17.5, "Co": 18.9, "N": 14.3}}, "structure": {"cell": {"a": 3.611, "c": 7.771}, "sites": [["Sr", "2e", 0, 0, 0.25], ["Co", "2b", 0.5, 0.5, 0], ["N", "2c", 0, 0.5, 0]], "relaxed_in": "r²SCAN", "starting_structure": "a calculated one, made by putting other elements into a structure from the Materials Project or the Crystallography Open Database and relaxing it with the learned potential PET-OMat"}, "ground_state": {"method": "r²SCAN", "program": "our DFT code", "energy_above_hull_meV_per_atom": 10, "magnetic_order": "antiferromagnetic"}, "notes_on_the_results": {"notes": ["The remaining notes are on the crystal's structure and ground state.", "The crystal lies 10 meV per atom above another structure of this formula, one from our own calculations in space group P4/mmm.", "The ground state's bands, in r²SCAN, touch or overlap only slightly, and that functional can close a real gap."]}, "run_times": {"this_property": ["Our DFT code, r²SCAN single point with Bader charges (12 atoms, 490 k-points, spin-polarised): 19 s on 16 vCPUs (Intel Xeon)."]}}